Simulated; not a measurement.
{"formula": "BaAg2TiSe3S", "space_group": "P1", "property": "surface energy and band edges", "of": {"face": "(0 1 -1)", "terminations": ["Ag, with Se at 0.52 Å beneath it as cut", "AgSe, with BaTiSeS at 1.91 Å beneath it as cut"]}, "method": {"name": "r²SCAN+rVV10 on a slab", "program": "dft"}, "notes": ["The slab's two sides differ, so its energy and stress are their means, and any pair of numbers is in the order of the terminations.", "The slab is bare and stoichiometric. A learned potential (PET-OMat) chose its cut.", "The remaining notes are on the crystal's structure and ground state.", "r²SCAN+rVV10 puts Cu's and Ag's filled d levels too high, so such a compound's gap is typically 0.6 to 1.1 eV too narrow, and can close."], "caution": "Some of these results are doubtful; see the notes after them.", "values": {"mean_surface_energy_J_per_m2": null, "ionisation_energy_eV": null, "electron_affinity_eV": null}, "structure": {"cell": {"a": 6.347, "b": 6.48, "c": 6.613, "alpha": 100.71, "beta": 117.88, "gamma": 108.89}, "sites": [["Ag", "1a", 0, 0, 0], ["Ag", "1a", -0.0016, 0.2617, 0.3967], ["Ba", "1a", 0.4506, 0.6721, 0.1869], ["Ti", "1a", 0.5043, 0.1994, 0.7083], ["Se", "1a", 0.0937, 0.8531, 0.358], ["Se", "1a", 0.5107, 0.1739, 0.0706], ["Se", "1a", 0.5063, 0.5663, 0.6892], ["S", "1a", 0.8647, 0.2025, 0.7171]], "relaxed_in": "r²SCAN+rVV10", "starting_structure": "a calculated one from the Open Quantum Materials Database", "slab": {"atoms": 32, "thickness_A": 20.0, "surface_cell": {"a": 6.35, "b": 6.65, "gamma": 100.0}}}, "ground_state": {"method": "r²SCAN+rVV10", "program": "dft", "energy_above_hull_meV_per_atom": 47, "magnetic_order": "none"}, "notes_on_the_results": {"notes": ["As cut, the slab seems to have an electric field inside, from a polar cut or from charge that passes between its sides, and it wasn't relaxed. Another termination of this face needn't have one. Such a field tilts a slab's levels, and makes its energy depend on its thickness. So its figures are unreliable, and none is given as a value.", "The cut breaks 7.2 Ag–Se (2.59 to 2.84 Å) and 4.8 Ba–Se (3.40 to 3.42 Å) bonds per nm², besides 2.4 Ag–Ag (2.85 Å) contacts, for the two new faces together.", "The remaining notes are on the crystal's structure and ground state.", "The crystal's relaxation moved far from the starting structure."], "on_the_method": {"known_error": "None applies, since it gives no value."}}, "run_times": {"this_property": ["The learned potential PET-OMat, first guess at the structure, which DFT may not use (8 atoms): 8 s on 4 vCPUs (Intel Xeon).", "The learned potential PET-OMat, screening and relaxations of candidate slabs, 6 runs (at most 128 atoms): from 51 s (1 face) to 3.0 min (12 faces) on 16 vCPUs (Intel Xeon), summing to 7.9 min.", "r²SCAN+rVV10 single point, 33 runs: from 7 s (8 atoms, 175 k-points) to 8.6 min (96 atoms, 30 k-points, cell with vacuum) on 16 vCPUs, summing to 61 min.", "r²SCAN+rVV10 relaxation in a fixed cell, 3 runs (cell with vacuum): from 73 s (48 atoms, 9 k-points, 7 steps) to 2.3 min (64 atoms, 9 k-points, 8 steps) on 16 vCPUs (AMD EPYC), summing to 4.9 min.", "r²SCAN+rVV10 single point with band energies, 2 runs: 7 s (8 atoms, 5×5×5 k-mesh, bands at 1 k-point) and 2.6 min (64 atoms, 12 k-points, bands at 17 k-points, cell with vacuum) on 16 vCPUs (AMD EPYC).", "r²SCAN+rVV10 single point with band energies (8 atoms, 80 k-points, bands at 1 k-point): 12 s on 4 vCPUs (AMD EPYC).", "HSE06 single point with band energies (8 atoms, 80 k-points, bands at 2 k-points): 30 s on 16 vCPUs (AMD EPYC).", "Together these used 21 vCPU-hours.", "These runs were for 9 cuts of its faces together."]}}